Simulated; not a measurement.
{"formula": "Ca2Fe2O5", "space_group": "Pbam", "property": "band gap", "method": {"name": "HSE06, without phonons or spin–orbit coupling", "program": "dft", "known_error": "In our tests on 44 magnetic insulators of 3d metals, HSE06 missed the measured gap, mostly an edge of absorption, by 0.7 eV on average, and was usually too wide."}, "notes": ["Whether the gap is direct is judged in the zone of the magnetic cell, which is twice as large as the crystal's primitive cell and folds its bands.", "Excitations within a partly filled d shell can absorb light far below this gap.", "The remaining notes are on the crystal's structure and ground state.", "r²SCAN+U can choose the wrong magnetic order, or give one to a crystal that really has none."], "values": {"band_gap_eV": 3.61, "gap_type": "indirect", "least_direct_gap_eV": 3.77, "sizes_of_the_largest_moments_within_atomic_spheres_μB": {"Fe": 3.79}}, "measured": ["Measured on Ca2Fe2O5 (Pnma): ordered moment 4.5 μB (for Fe, 4.2 K)."], "structure": {"cell": {"a": 5.365, "b": 10.072, "c": 3.967}, "sites": [["Ca", "4g", 0.2233, 0.1167, 0], ["Fe", "4h", 0.2469, 0.3614, 0.5], ["O", "2b", 0, 0, 0.5], ["O", "4g", 0.2208, 0.3832, 0], ["O", "4h", 0.0982, 0.6939, 0.5]], "relaxed_in": "r²SCAN+U (U = 2.5 eV on Fe)", "starting_structure": "a calculated one from the Alexandria database"}, "ground_state": {"method": "r²SCAN+U", "program": "dft", "energy_above_hull_meV_per_atom": 40, "band_gap_eV": 2.56, "magnetic_order": "antiferromagnetic"}, "notes_on_the_results": {"notes": ["The remaining notes are on the crystal's structure and ground state.", "The crystal lies 40 meV per atom above another structure of this formula, a measured one (COD 7229416) in space group Pnma."]}, "run_times": {"this_property": ["HSE06 single point with band energies (36 atoms, 16 k-points, bands at 5 k-points, spin-polarised): 80 s on 16 vCPUs (AMD EPYC)."]}}